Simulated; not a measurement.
{"formula": "Ru2Si3", "space_group": "Pbcn", "property": "point defect", "of": {"defect": "C on Si's site", "site": ["Si", "8d", 0.1328, 0.3972, 0.3964]}, "method": {"name": "r²SCAN supercell at one k-point, searched from several starting structures in PBEsol, corrected for its size, and set against HSE06's band edges", "program": "VASP 6.6.1, with our DFT code for the band edges and the permittivity, and pydefect 0.10.1 for the correction", "known_error": "This sort of defect wasn't checked systematically, but donors' levels deeper than 0.1 eV were 0.4 eV from measured ones on average, and anion vacancies' 0.6 eV; formation energies were 0.5 eV off for Schottky and Frenkel pairs, nearly all in halides, and a like calculation of neutral oxygen vacancies was 0.8 eV off."}, "notes": ["The remaining notes are on the crystal's structure and ground state.", "In an intermetallic compound, boride, carbide or silicide of a transition metal, the gap in r²SCAN can be too wide as well as too narrow."], "caution": "Some of these results are doubtful; see the notes after them.", "values": {"host_band_gap_eV": 1.09, "stable_charges": [0], "transition_levels": [], "formation_energy_with_fermi_level_at_valence_band_top_eV": {"+2": 4.17, "+1": 3.46, "0": 3.35, "-1": 4.8, "-2": 5.69, "-3": 6.76, "-4": 7.83}, "formation_energy_with_fermi_level_in_mid_gap_eV": 3.35, "growth_for_these_energies": {"favours_the_defect": "most", "chemical_potentials_from_elements_at_0_K_eV": {"C": -0.12, "Si": -0.48}, "in_equilibrium_with": ["solid RuSi from the Materials Project", "solid SiC from the Materials Project"]}}, "structure": {"cell": {"a": 11.084, "b": 8.946, "c": 5.536}, "sites": [["Ru", "4c", 0, 0.0399, 0.25], ["Ru", "4c", 0, 0.5761, 0.25], ["Ru", "8d", 0.2456, 0.1877, 0.2372], ["Si", "8d", 0.0739, 0.2062, 0.9428], ["Si", "8d", 0.1328, 0.3972, 0.3964], ["Si", "8d", 0.1792, 0.0631, 0.5869]], "relaxed_in": "r²SCAN", "starting_structure": "a calculated one from the Materials Project"}, "ground_state": {"method": "r²SCAN", "program": "our DFT code", "energy_above_hull_meV_per_atom": 0, "magnetic_order": "none"}, "notes_on_the_results": {"notes": ["Charges from +2 to −4 were calculated, in a supercell of 80 atoms whose images lie 10.5 Å apart. There, at one mean-value k-point, away from Γ, VASP relaxed 129 defect structures with PBEsol, and then, with r²SCAN, the best at each charge that the defect held. A relaxation stops, often at its first step in the second functional, once it is predicted to gain under 4 meV more in the first or 8 meV in the second, and that gain is counted. One that runs out of steps may have up to 50 meV left. The size correction (after Kumagai and Oba) uses a static permittivity of 45 to 81 by axis. Each of three sites of Si had its own search through the charges. The numbers here are for the site Si2, on which the defect costs least in r²SCAN, to within 0.1 eV, in mid-gap.", "Aligned by the mean electrostatic potential, HSE06's valence-band top lies 0.25 eV below r²SCAN's, and its conduction-band bottom 0.15 eV above r²SCAN's, whose gap is 0.69 eV with the supercell's settings. Unless it is said below, a deep level stays put while those edges move, so its depth changes by that edge's shift.", "With r²SCAN, VASP also ran the states that are stable or nearly so in a larger supercell, of 160 atoms whose images lie 14.2 Å apart, but at a charge of +1, a carrier that was held in the first cell didn't stay localised there. So they all keep the first cell's energies, of which that state's is less sure than usual.", "The defect is neutral at every Fermi level, with no level in the gap. No positive state was found to be stable in the gap (though the crossing (+1/0) lies only 0.11 eV inside the valence band). No negative state was found to be stable in the gap (though the crossing (0/−4) lies only 0.03 eV inside the conduction band).", "At a charge of 0, it has 4 Ru at 2.16 to 2.31 Å and 2 Si at 2.88 Å, where Si had 4 Ru at 2.32 to 2.46 Å and 2 Si at 2.72 to 2.77 Å, and lies 0.3 Å off the site.", "At a charge of −4 it or the atoms near it can rearrange, but the best such structure that was found misses being stable by 0.11 eV where it comes nearest: it has 2 Si at 1.85 to 1.90 Å and 2 Ru at 2.07 to 2.20 Å, where Si had 4 Ru at 2.32 to 2.46 Å and 2 Si at 2.72 to 2.77 Å (of which 3 Ru are now 2.97 to 3.19 Å away), and lies 1.1 Å off the site.", "The levels on the other sites are only for information, and are from r²SCAN's energies, counted from HSE06's valence-band top. On Si3 it costs 0.15 eV more in mid-gap, and has (0/−2) at 1.07 eV. On Si1 it costs 0.35 eV more in mid-gap, and has (0/−1) at 0.96 eV; (−1/−2) at 1.01 eV.", "At a charge of +2, where it isn't stable, the last carriers may be the band's own, which only so small a cell holds near the defect. An electron that might trap itself beside it wasn't sought. Only the nearest neighbours are listed, so longer bonds may be left out. An element's sites are numbered in the order in which the structure lists them.", "The remaining notes are on the crystal's structure and ground state.", "Learned potentials relaxed some other structures of this formula and put them higher, and DFT didn't calculate them, so one may still be lower."]}, "run_times": {"this_property": ["Our DFT code, r²SCAN single point (40 atoms, 16 k-points): 28 s on 4 vCPUs (AMD EPYC).", "Our DFT code, HSE06 single point with band energies (40 atoms, 45 k-points, bands at 4 k-points): 5.8 min on 32 vCPUs (AMD EPYC).", "Our DFT code, r²SCAN single point with band energies (40 atoms, 32 k-points, bands at 4 k-points): 14 s on 16 vCPUs (AMD EPYC).", "Our DFT code, r²SCAN DFPT Γ-point phonons, permittivity and Born charges with their ground state (40 atoms, 90 k-points, further k-points of its own for the field's response): 9.1 min on 16 vCPUs (AMD EPYC).", "pydefect, finite-size charge corrections, 158 runs: 1 to 4 s each on 4 vCPUs, summing to 6.0 min.", "Its runs, timed or not, include those on the perfect crystal, and any on an element, but not those behind its hull of competing phases."]}}